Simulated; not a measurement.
{"formula": "SiC", "crystal": "4H-SiC", "space_group": "P6_3mc", "property": "how much a point defect lowers the lattice thermal conductivity", "of": {"defect": "Pd on C's site", "site": "2b (0.3333, 0.6667, 0.4381)", "charge": 2, "unpaired_electrons": 0, "guest's_distance_from_that_site_in_r²SCAN_Å": 0.02, "masses_amu": {"Pd": 106.4, "C": 12.0}, "1e20_per_cm3_as_percent_of_the_atoms": 0.1}, "series": ["Defects on C's site in 4H-SiC, at a charge of +2, as scatterers of heat", "Pd on C's site in 4H-SiC, at each charge, as a scatterer of heat", "Pd on C's site in different crystals, at a charge of +2, as a scatterer of heat"], "method": {"programs": "VASP 6.6.1 for the forces, phono3py 4.13 for three-phonon scattering and the Boltzmann equation, FourPhonon 1.3 for four-phonon scattering, and our own scripts for the sum over the three lowest branches, isotope scattering (by Tamura's formula), relaxations, force constants and T-matrix", "steps": ["The defect's spin and starting structure were taken from a separate search of ours in VASP, among several structures. By that search's energies in r²SCAN, set against HSE06's band edges, this is its stable charge for Fermi levels from 0 to 1.75 eV above the valence-band top, in a gap of 3.14 eV.", "It was relaxed in r²SCAN in supercells of 72 and 256 sites, and from r²SCAN's structure in HSE06 and in PBEsol in 72, each at that method's own lattice constants, in a uniform background charge. Since one k-point can distort a defect in the small supercell, r²SCAN relaxed it there with 3 symmetric ones, and the force that one alone then leaves was taken out of the other two methods' relaxations. Its distances and stretching constants are given for the large supercell in r²SCAN, and for the small one in the other two.", "In each of those, force constants were calculated for the guest and its first neighbours, and for any far-moved or spin-bearing atoms and their neighbours, by moves of ±0.02 Å, with symmetry used for equivalent atoms. In r²SCAN's small supercell that was done for the nearest 17 atoms, out to about the second neighbours, and every method takes the outer ones' part from there. HSE06 and PBEsol take the change from the small supercell to the large one from r²SCAN. Further out, to about 8 Å, the change in the force constants comes from the defect's strain and the pure crystal's third-order constants.", "Each phonon's rate of scattering is the T-matrix's, which holds to all orders for one defect in an endless crystal (after Mingo and others, 2010). It's averaged over the defect's orientations, multiplied by the concentration, and added to the phonon's other rates. A rate that is given for a frequency is a weighted mean over the phonons within about 12% of it, each scaled to it as the fourth power (or within about 20% and as the square, for the pure crystal's). So near a sharp resonance it can be far from the rate at that very frequency. Mass and bonds interfere, so their separate parts don't add up to the whole. A resonance here is a frequency at which one scattering channel's phase shift rises through an odd multiple of π/2, where that channel scatters as strongly as it can. It may be sharp or very broad, and is counted only if the shift goes on by at least 0.1π before it falls back. The shifts are found with the crystal's spectrum smoothed over about 0.2% of its highest frequency, so a resonance that needs a sharper feature of that spectrum, such as a flat band's edge, isn't counted. In 200 tests on coarser grids of frequencies and wavevectors, 96% gave the same result within 3%. In the others the lowest resonance moved by up to 60%, or was found on only one grid.", "The pure crystal was relaxed in each method, at 0 K and with no thermal expansion. HSE06's was relaxed in r²SCAN with the hybrid's change in the forces and stress added, as found in a supercell of 72 atoms.", "Its harmonic force constants come from moving each atom by ±0.02 Å, in r²SCAN in a supercell of 256 atoms. HSE06's and PBEsol's are those, plus the method's own difference from r²SCAN in 72 atoms. Each supercell has one k-point, away from Γ, and a cutoff of 420 eV. The dipoles' long-range part has VASP's Born charges in PBEsol, and the electronic permittivity in r²SCAN from our DFT code. It's multiplied by 1.02 in HSE06 and 0.92 in PBEsol, as fitted to their distant force constants.", "Its third- and fourth-order constants were fitted to the forces in small, randomly shaken supercells, in r²SCAN and in PBEsol. HSE06 has no fit of its own. It takes r²SCAN's, with the third order multiplied by 1.03, the ratio of the two methods' cubic forces in one shaken supercell.", "The conductivity is the lattice's alone, with three-phonon, four-phonon and natural isotope scattering, and is a mean over directions unless one is named. Relaxation times were summed over a mesh of 3,703 wavevectors, except in the three lowest branches, which our own script summed over 6,000 distinct ones that crowd towards Γ. There the three- and four-phonon rates are interpolated, with the three-phonon ones near Γ calculated on meshes two and four times as fine. For longer waves than were calculated, both are taken to fall as the square of the frequency. What the full solution of the Boltzmann equation adds to the relaxation times' result was taken from a mesh of 1,125 wavevectors, and the tunnelling between branches was added."], "known_error": "This method missed our pass mark against measurements at 300 K. For 11 impurities that give few free carriers, r²SCAN's added thermal resistivity is typically off by a factor of 1.6, either way, where the mark was 1.5. The worst three are off by 2.5 to 3, and the conductivity itself typically by 22%. Of 21 pairs of their samples that differ clearly, 15 are in the right order. A twelfth impurity gave no result. It's much worse for dopants that give free carriers. For five in Si, 3C-SiC and GaN, the measured added resistivity is typically four times r²SCAN's, and can be far more, probably because the carriers' own scattering is left out. So these values aren't those of a crystal with that many free carriers. The change in the force constants is cut off beyond the nearest atoms, in every method alike. Against r²SCAN's own forces for a frozen sound wave, on ten dopants, that put the bonds' part of the scattering off by about 10% in the middle of the acoustic band, and by a typical factor of 1.5 (2.7 at worst) at the lowest frequencies tested, either way. Against published calculations of 12 defects, r²SCAN's added resistivity is within 40% for nine. For three shallow dopants it's about two to four times smaller than theirs, which we haven't explained."}, "results": {"r²SCAN": {"mean_conductivity_at_300_K_without_free_carriers_W_per_m_K": {"pure": 412, "1e17 per cm³": 408, "1e18 per cm³": 391, "1e19 per cm³": 325, "1e20 per cm³": 152, "1e21 per cm³": 39.0}, "defects_per_cm3_that_lower_it_by": {"a tenth": 2.9e+18, "half": 5.2e+19}, "with_1e20_defects_per_cm3": {"fall_at_300_K_percent": 63, "added_thermal_resistivity_at_300_K_m_K_per_kW": 4.1, "conductivity_at_300_K_with_part_of_the_scattering_W_per_m_K": {"the change of mass alone": 153, "the change of the bonds alone": 189}, "other_conductivities_W_per_m_K": {"across c, at 300 K": {"pure": 438, "with_defects": 159}, "along c, at 300 K": {"pure": 360, "with_defects": 140}, "at 200 K": {"pure": 898, "with_defects": 207}, "at 400 K": {"pure": 260, "with_defects": 123}, "at 600 K": {"pure": 150, "with_defects": 89.3}, "with boundaries that limit free paths to 20 nm, at 300 K": {"pure": 32.1, "with_defects": 25.1}, "with boundaries that limit free paths to 100 nm, at 300 K": {"pure": 93.8, "with_defects": 55.7}, "with boundaries that limit free paths to 1000 nm, at 300 K": {"pure": 233, "with_defects": 99.1}}, "below_which_half_of_the_heat_is_carried_by_relaxation_times_at_300_K": {"frequency_THz": {"pure": 5.1}, "free_path_nm": {"pure": 700}}, "mean_scattering_rates_of_phonons_at_300_K_per_ns": {"2 THz": {"by_the_defects": 120, "by_their_mass_alone": 1.0, "by_their_bonds_alone": 0.59, "in_the_pure_crystal": 1.9}, "3 THz": {"by_the_defects": 44, "by_their_mass_alone": 7.5, "by_their_bonds_alone": 8.7, "in_the_pure_crystal": 6.6}, "4 THz": {"by_the_defects": 16, "by_their_mass_alone": 48, "by_their_bonds_alone": 410, "in_the_pure_crystal": 6.6}, "6 THz": {"by_the_defects": 29, "by_their_mass_alone": 360, "by_their_bonds_alone": 33, "in_the_pure_crystal": 22}, "8 THz": {"by_the_defects": 85, "by_their_mass_alone": 85, "by_their_bonds_alone": 76, "in_the_pure_crystal": 30}, "12 THz": {"by_the_defects": 120, "by_their_mass_alone": 74, "by_their_bonds_alone": 95, "in_the_pure_crystal": 100}}}, "lowest_resonance": {"frequency_THz": 2.2}, "the_guest's_neighbours": [{"to": "3 Si", "distance_Å": 2.22, "stretching_constant_eV_per_Å2": 13.9}, {"to": "1 Si", "distance_Å": 2.24, "stretching_constant_eV_per_Å2": 13.1}], "C's_neighbours_in_the_pure_crystal": [{"to": "3 Si", "distance_Å": 1.88, "stretching_constant_eV_per_Å2": 10.3}, {"to": "1 Si", "distance_Å": 1.89, "stretching_constant_eV_per_Å2": 9.6}], "principal_stiffnesses_against_moving_that_atom_alone_eV_per_Å2": {"Pd": [17.8, 17.8, 18.4], "C in the pure crystal": [25.0, 25.5, 25.5]}}, "HSE06": {"mean_conductivity_at_300_K_without_free_carriers_W_per_m_K": {"pure": 454, "1e17 per cm³": 448, "1e18 per cm³": 428, "1e19 per cm³": 354, "1e20 per cm³": 162, "1e21 per cm³": 38.8}, "defects_per_cm3_that_lower_it_by": {"a tenth": 2.7e+18, "half": 4.9e+19}, "with_1e20_defects_per_cm3": {"fall_at_300_K_percent": 64, "added_thermal_resistivity_at_300_K_m_K_per_kW": 4.0, "conductivity_at_300_K_with_part_of_the_scattering_W_per_m_K": {"the change of mass alone": 161, "the change of the bonds alone": 192}, "other_conductivities_W_per_m_K": {"across c, at 300 K": {"pure": 482, "with_defects": 168}, "along c, at 300 K": {"pure": 396, "with_defects": 148}, "at 200 K": {"pure": 973, "with_defects": 213}, "at 400 K": {"pure": 287, "with_defects": 131}, "at 600 K": {"pure": 165, "with_defects": 96.2}, "with boundaries that limit free paths to 20 nm, at 300 K": {"pure": 33.0, "with_defects": 25.6}, "with boundaries that limit free paths to 100 nm, at 300 K": {"pure": 98.2, "with_defects": 57.6}, "with boundaries that limit free paths to 1000 nm, at 300 K": {"pure": 251, "with_defects": 107}}, "below_which_half_of_the_heat_is_carried_by_relaxation_times_at_300_K": {"frequency_THz": {"pure": 5.1}, "free_path_nm": {"pure": 820}}, "mean_scattering_rates_of_phonons_at_300_K_per_ns": {"2 THz": {"by_the_defects": 400, "by_their_mass_alone": 1.0, "by_their_bonds_alone": 1.4, "in_the_pure_crystal": 1.8}, "3 THz": {"by_the_defects": 11, "by_their_mass_alone": 7.5, "by_their_bonds_alone": 220, "in_the_pure_crystal": 6.0}, "4 THz": {"by_the_defects": 11, "by_their_mass_alone": 47, "by_their_bonds_alone": 150, "in_the_pure_crystal": 5.9}, "6 THz": {"by_the_defects": 29, "by_their_mass_alone": 350, "by_their_bonds_alone": 26, "in_the_pure_crystal": 20}, "8 THz": {"by_the_defects": 89, "by_their_mass_alone": 85, "by_their_bonds_alone": 79, "in_the_pure_crystal": 30}, "12 THz": {"by_the_defects": 120, "by_their_mass_alone": 73, "by_their_bonds_alone": 98, "in_the_pure_crystal": 91}}}, "lowest_resonance": {"frequency_THz": 1.8}, "the_guest's_neighbours": [{"to": "3 Si", "distance_Å": 2.21, "stretching_constant_eV_per_Å2": 14.2}, {"to": "1 Si", "distance_Å": 2.23, "stretching_constant_eV_per_Å2": 13.2}], "C's_neighbours_in_the_pure_crystal": [{"to": "3 Si", "distance_Å": 1.88, "stretching_constant_eV_per_Å2": 10.8}, {"to": "1 Si", "distance_Å": 1.89, "stretching_constant_eV_per_Å2": 10.1}], "principal_stiffnesses_against_moving_that_atom_alone_eV_per_Å2": {"Pd": [16.5, 16.5, 17.7], "C in the pure crystal": [25.8, 26.3, 26.3]}}, "PBEsol": {"mean_conductivity_at_300_K_without_free_carriers_W_per_m_K": {"pure": 415, "1e17 per cm³": 410, "1e18 per cm³": 393, "1e19 per cm³": 325, "1e20 per cm³": 149, "1e21 per cm³": 37.3}, "defects_per_cm3_that_lower_it_by": {"a tenth": 2.9e+18, "half": 5e+19}, "with_1e20_defects_per_cm3": {"fall_at_300_K_percent": 64, "added_thermal_resistivity_at_300_K_m_K_per_kW": 4.3, "conductivity_at_300_K_with_part_of_the_scattering_W_per_m_K": {"the change of mass alone": 148, "the change of the bonds alone": 178}, "other_conductivities_W_per_m_K": {"across c, at 300 K": {"pure": 440, "with_defects": 155}, "along c, at 300 K": {"pure": 363, "with_defects": 137}, "at 200 K": {"pure": 888, "with_defects": 198}, "at 400 K": {"pure": 262, "with_defects": 121}, "at 600 K": {"pure": 151, "with_defects": 88.7}, "with boundaries that limit free paths to 20 nm, at 300 K": {"pure": 31.6, "with_defects": 24.6}, "with boundaries that limit free paths to 100 nm, at 300 K": {"pure": 92.0, "with_defects": 54.4}, "with boundaries that limit free paths to 1000 nm, at 300 K": {"pure": 230, "with_defects": 97.7}}, "below_which_half_of_the_heat_is_carried_by_relaxation_times_at_300_K": {"frequency_THz": {"pure": 4.9}, "free_path_nm": {"pure": 850}}, "mean_scattering_rates_of_phonons_at_300_K_per_ns": {"2 THz": {"by_the_defects": 680, "by_their_mass_alone": 1.2, "by_their_bonds_alone": 1.0, "in_the_pure_crystal": 2.2}, "3 THz": {"by_the_defects": 20, "by_their_mass_alone": 9.4, "by_their_bonds_alone": 36, "in_the_pure_crystal": 6.0}, "4 THz": {"by_the_defects": 14, "by_their_mass_alone": 66, "by_their_bonds_alone": 210, "in_the_pure_crystal": 5.8}, "6 THz": {"by_the_defects": 32, "by_their_mass_alone": 260, "by_their_bonds_alone": 31, "in_the_pure_crystal": 23}, "8 THz": {"by_the_defects": 100, "by_their_mass_alone": 74, "by_their_bonds_alone": 92, "in_the_pure_crystal": 35}, "12 THz": {"by_the_defects": 120, "by_their_mass_alone": 80, "by_their_bonds_alone": 89, "in_the_pure_crystal": 100}}}, "lowest_resonance": {"frequency_THz": 2.0}, "the_guest's_neighbours": [{"to": "3 Si", "distance_Å": 2.22, "stretching_constant_eV_per_Å2": 13.8}, {"to": "1 Si", "distance_Å": 2.24, "stretching_constant_eV_per_Å2": 12.9}], "C's_neighbours_in_the_pure_crystal": [{"to": "3 Si", "distance_Å": 1.88, "stretching_constant_eV_per_Å2": 10.4}, {"to": "1 Si", "distance_Å": 1.9, "stretching_constant_eV_per_Å2": 9.7}], "principal_stiffnesses_against_moving_that_atom_alone_eV_per_Å2": {"Pd": [16.8, 16.8, 17.4], "C in the pure crystal": [23.9, 24.5, 24.5]}}}, "agreement": "At 300 K, 1e20 of these defects per cm³ lower the mean conductivity by 63% in r²SCAN, 64% in HSE06 and 64% in PBEsol. So the methods agree closely on the added resistivity, whose largest value is 1.08 times the smallest. Beside that of the C that it replaces, the guest's mean stiffness is 29% lower in r²SCAN, 35% lower in HSE06 and 30% lower in PBEsol. In every method the changes of mass and of the bonds scatter about equally. The lowest resonance is at 2.2 THz in r²SCAN, 1.8 THz in HSE06 and 2.0 THz in PBEsol.", "structure": {"host": {"cell_in_Å": {"r²SCAN": {"a": 3.076, "c": 10.071}, "HSE06": {"a": 3.069, "c": 10.048}, "PBEsol": {"a": 3.079, "c": 10.08}}, "sites_in_r²SCAN": [["Si", "2a", 0.0, 0.0, 0.0], ["Si", "2b", 0.3333, 0.6667, 0.25], ["C", "2a", 0.0, 0.0, 0.1874], ["C", "2b", 0.3333, 0.6667, 0.4381]], "starting_structure": "a calculated one from the Alexandria database"}, "the_guest's_place_in_r²SCAN_as_fractions_of_the_cell": [0.337, 0.669, 0.437], "nearby_atoms_in_r²SCAN_in_Å_from_the_guest_with_x_along_a_and_y_in_the_plane_of_a_and_b": [["Pd", 0.0, 0.0, 0.0], ["Si", -0.01, -2.09, 0.76], ["Si", -1.82, 1.04, 0.76], ["Si", 1.81, 1.04, 0.76], ["Si", -0.01, -0.01, -2.24], ["C", 3.11, -0.01, 0.0], ["C", 1.55, 2.7, 0.0], ["C", -1.57, 2.7, 0.01], ["C", 1.55, -2.71, 0.01], ["C", -3.12, -0.01, 0.0], ["C", 1.56, 0.9, -2.56], ["C", -1.57, -2.7, 0.0], ["C", -0.01, -1.82, -2.56], ["C", -0.01, -1.8, 2.57], ["C", -1.57, 0.9, -2.56], ["C", -1.56, 0.89, 2.57], ["C", 1.55, 0.89, 2.58]]}, "notes": {"on all the methods": ["These values are for this defect alone, spread at random, with no clusters or precipitates. The higher concentrations may be far more than the crystal can dissolve.", "A charged defect comes with free carriers or with other defects that balance its charge, and their own scattering is left out, as is any heat that carriers conduct. For a shallow dopant, the free carriers can scatter more than the dopant does.", "The charge's pull on the ions is included only within the supercell. In 16 tests in r²SCAN, carrying it on to 11 Å by Coulomb's law typically raised the added resistivity by about 10% (from −4 to +21%), so it's probably a little low here, unless other charges screen that pull. The rates at the lowest frequencies typically rose by half, and at most nearly threefold, while some others fell. In 56 more tests it moved the lowest resonance by over 10% in about a tenth, and at most by a factor of two.", "Spin–orbit coupling is left out.", "In r²SCAN, the added resistivity at 1e20 per cm³ changes by 4.1% without the finest mesh of wavevectors, by relaxation times, and by 3.1% if the second neighbours' own force constants come from the strain alone.", "In the small supercell, one k-point leaves a force of up to 0.28 eV/Å in r²SCAN on the structure that was relaxed with several. So the defect feels its periodic images strongly there, and the other methods' differences from r²SCAN are less sure.", "The pure crystal's own force constants and scattering rates were calculated once beforehand, in 392 core-hours, which the runs below leave out.", "VASP prints its BRMIX warning once in a charged cell's first, rough run, since that starts from neutral atoms' density. That one is harmless."]}, "run_times": ["r²SCAN relaxation in VASP, 2 runs (72 to 256 atoms): 515 to 1,144 s each on 32 vCPUs (AMD EPYC, Intel Xeon).", "r²SCAN relaxation in VASP (72 atoms): 60 s on 16 vCPUs (AMD EPYC).", "r²SCAN force constants in VASP (72 atoms): 1,619 s on 16 vCPUs (AMD EPYC).", "the change in the force constants, and the supercell's stability, 4 runs: 1 to 3 s each on 4 vCPUs (AMD EPYC, Intel Xeon).", "r²SCAN force constants in VASP, 4 runs (256 atoms): 1,507 to 2,503 s each on 32 vCPUs (AMD EPYC, Intel Xeon).", "the change in the force constants, matched between the supercells, 3 runs: 1 to 2 s each on 4 vCPUs (Intel Xeon).", "the T-matrix, and the Boltzmann equation in phono3py, 3 runs: 248 to 346 s each on 16 vCPUs (AMD EPYC, Intel Xeon).", "the scattering's phase shifts, for any resonances, 3 runs: 71 to 102 s each on 16 vCPUs (AMD EPYC, Intel Xeon).", "HSE06 relaxation in VASP (72 atoms): 474 s on 16 vCPUs (AMD EPYC).", "HSE06 force constants in VASP (72 atoms): 1,499 s on 16 vCPUs (AMD EPYC).", "PBEsol relaxation in VASP (72 atoms): 147 s on 16 vCPUs (AMD EPYC).", "PBEsol force constants in VASP (72 atoms): 373 s on 16 vCPUs (AMD EPYC)."]}